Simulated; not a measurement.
{"material": "amorphous Al₆₉Ti₃₁ oxide", "nominal_atomic_percent": {"Al": 25.99, "O": 62.34, "Ti": 11.68}, "how_its_cells_were_made": "The learned potential PET-MAD-S 1.6 cooled 6 melts of about 100 atoms (starting temperature 2900 to 3600 K) at 64 to 80 K/ps, with its pressure corrected to DFT's, to 45% of their starting temperature, and then to 300 K in a few ps. VASP, in r²SCAN+rVV10 without spin, then relaxed each glass's atoms and volume at 0 K. Springs kept the hot anions from pairing. So fast a quench leaves more disorder than a real glass has, and the composition may really crystallise or unmix.", "cell": "Number 2 of 6. One cell's values scatter about the glass's.", "atoms_in_the_cell": {"Al": 26, "O": 63, "Ti": 12}, "structure": {"method": "A learned potential's quench, last relaxed in r²SCAN+rVV10 by our DFT code.", "cubic_cell_side_angstrom": 10.23, "positions_angstrom": {"Al": [[7.48, 6.66, 3.32], [1.37, 2.48, 9.07], [7.69, 1.28, 6.06], [0.46, 7.96, 9.75], [8.28, 8.9, 4.62], [7.95, 9.48, 0.84], [1.9, 3.1, 2.25], [9.46, 0.1, 8.51], [3.99, 4.85, 4.9], [4.1, 0.54, 9.58], [0.36, 1.14, 1.16], [3.95, 8.96, 5.23], [1.78, 6.98, 4.04], [0.93, 5.61, 1.47], [6.22, 6.94, 6.28], [10.14, 8.67, 2.45], [8.0, 4.05, 1.43], [9.88, 2.74, 6.79], [2.57, 9.12, 1.1], [8.49, 7.3, 7.8], [5.02, 3.04, 2.25], [6.81, 6.58, 0.34], [9.29, 5.8, 5.78], [3.56, 7.91, 8.02], [0.58, 0.94, 4.23], [5.7, 3.78, 6.62]], "O": [[2.25, 4.15, 8.86], [4.05, 0.36, 6.05], [3.55, 7.88, 1.86], [9.03, 8.34, 6.15], [4.33, 3.08, 5.54], [2.18, 1.31, 4.84], [1.05, 4.5, 3.04], [7.45, 5.71, 1.77], [4.47, 3.22, 0.47], [9.8, 8.56, 8.35], [2.61, 5.06, 6.14], [1.17, 10.06, 6.88], [4.94, 4.6, 3.13], [6.93, 7.67, 4.82], [6.55, 8.3, 0.53], [9.95, 3.45, 8.52], [2.09, 8.58, 9.77], [3.97, 10.2, 1.0], [9.03, 1.2, 7.24], [4.54, 7.83, 6.43], [0.5, 6.74, 5.19], [1.94, 7.57, 7.34], [6.76, 7.91, 7.81], [10.08, 6.0, 7.62], [5.71, 7.24, 2.74], [2.88, 1.38, 8.7], [7.7, 3.94, 9.83], [5.71, 1.92, 3.55], [9.53, 8.55, 0.74], [8.67, 5.46, 4.09], [8.35, 3.1, 2.96], [0.29, 0.96, 9.58], [5.23, 3.91, 8.36], [9.67, 2.04, 5.05], [3.53, 6.24, 8.59], [6.62, 2.78, 1.42], [1.21, 9.9, 1.88], [8.15, 6.43, 9.38], [1.52, 2.53, 0.65], [6.59, 0.01, 1.91], [7.91, 10.08, 9.36], [0.66, 6.23, 10.01], [5.72, 1.21, 9.28], [4.47, 9.27, 8.67], [5.4, 5.36, 5.88], [2.74, 5.14, 1.2], [0.93, 7.16, 2.47], [10.16, 9.51, 4.18], [4.59, 9.7, 3.74], [3.25, 6.11, 3.86], [8.46, 8.16, 2.97], [7.79, 6.03, 6.69], [1.37, 2.47, 7.13], [8.87, 0.68, 1.67], [5.16, 5.85, 0.43], [9.98, 4.21, 5.79], [6.6, 0.14, 6.83], [3.41, 2.48, 2.88], [7.14, 2.9, 6.3], [0.57, 2.03, 2.84], [7.72, 0.4, 4.47], [2.28, 8.49, 4.85], [9.71, 4.54, 0.99]], "Ti": [[9.76, 3.74, 3.97], [0.69, 8.4, 6.18], [5.2, 8.96, 2.11], [6.09, 2.93, 9.71], [6.37, 9.62, 8.36], [9.41, 4.98, 9.36], [7.42, 1.38, 2.85], [4.09, 1.52, 4.46], [1.85, 5.62, 7.58], [3.75, 4.77, 9.74], [4.29, 6.11, 2.18], [2.44, 1.06, 6.83]]}}, "density": {"method": "The volume that VASP's r²SCAN+rVV10 gave after the learned potential's quench.", "known_error": "It was 4% from the measured density (root mean square) in 45 oxide glasses and dense films.", "g_per_cm3": 3.54}, "thermal_conductivity": {"method": "Calculated by the harmonic theory of Allen and Feldman, in r²SCAN+rVV10 without spin, by our plane-wave PAW DFT code. That relaxed the cell's atoms again at its volume, to 0.003 eV/Å, and found its force constants by perturbation theory, at 500 eV and Γ. They were interpolated to 4×4×4 wavevectors, with the long-ranged forces of the Born charges. A mode's diffusivity sums its couplings to the others by the heat flux, and we gave that sum's delta function a Gaussian's standard deviation of 1.4 meV, which is four spacings of the lower half of the modes. The modes have Bose–Einstein statistics, and the structure is frozen at every temperature. Anharmonicity, the long free paths of sound waves, any electrons' heat and a film's interfaces are left out.", "known_error": "It usually reads low, and it failed its check on films. For about 55 bulk oxide glasses at room temperature, it gave a median 0.8 of the measured value, and 0.65 to 1.1 for eight in ten. About a quarter of those were measured as diffusivities, which we multiplied by our own heat capacities. For 19 oxide and nitride films the median was 0.8 too, but that range was 0.5 to 1.6, and it predicted the changes between one laboratory's films no better than assuming none. In–Zn and In–Ga–Zn oxides read 0.45 to 0.75, and no oxide of Hf or Zr could be checked. Other temperatures are nearly unchecked, and the cold values can be much lower still, as Si₃N₄'s was at 100 K.", "cautions": ["Some of these results are doubtful; see the notes after them."], "at_300_k_w_per_m_k": 1.5, "along_x_y_and_z_at_300_k_w_per_m_k": [1.51, 1.45, 1.53], "by_temperature_w_per_m_k": {"100 K": 0.58, "150 K": 0.912, "200 K": 1.17, "250 K": 1.36, "300 K": 1.5, "400 K": 1.67, "500 K": 1.77, "600 K": 1.83}, "notes_on_the_results": {"cautions": ["In this cell, some interpolated modes away from Γ are imaginary, and are left out.", "In this cell, halving or doubling the Gaussian changes the value at 100 K by 13%."]}}, "dielectric_response": {"method": "Perturbation theory in r²SCAN+rVV10 by our DFT code, on a shifted 2×2×2 mesh, with the ions' part from the harmonic modes at Γ. One soft mode can dominate that part in a cell.", "known_error": "These weren't themselves checked against measurements. In 356 oxide cells both constants were a median 2% above those of a method in VASP, whose static constant erred by about 25% against measured oxides. That one was 1.6 to 1.8 times too high for five of nine films with much La or Zr, and only 0.4 to 0.6 of the four highest measured constants, those of Nb₂O₅, SrTa₂O₆, LaLuO₃ and a bismuth borate.", "electronic_dielectric_constant": 3.84, "static_dielectric_constant": 18.6, "mean_born_charges_e": {"Al": 3.0, "O": -2.14, "Ti": 4.72}}, "run_times": ["r²SCAN+rVV10 relaxation, perturbation theory with a field and Allen–Feldman sums in our DFT code (101 atoms): 436 s on 16 vCPUs (AMD EPYC)."]}